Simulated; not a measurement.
{"formula": "RbHgIrCl6", "space_group": "P312", "property": "band gap", "method": {"name": "HSE06, without phonons or spin–orbit coupling, but for the values that name the coupling", "program": "dft", "known_error": "We have no test on such crystals, and in our tests on nine compounds of Pd, Pt or Ir without moments, none an oxide, fluoride or chloride, HSE06 missed the measured gap by 0.3 eV on average, either way."}, "notes": ["If this gap lies between the filled and the empty d levels of Ir, excitations within that shell can absorb light far below it.", "The change that spin–orbit coupling makes to the gap is from HSE06 made self-consistent with it."], "values": {"band_gap_eV": 3.38, "gap_type": "indirect", "valence_top_at": "L", "conduction_bottom_at": "Γ", "least_direct_gap_eV": 3.57, "least_direct_gap_at": "Γ", "band_gap_with_spin_orbit_eV": 3.13, "least_direct_gap_with_spin_orbit_eV": 3.32}, "structure": {"cell": {"a": 6.619, "c": 6.986}, "sites": [["Rb", "1a", 0, 0, 0], ["Hg", "1d", "1/3", "2/3", 0.5], ["Ir", "1f", "2/3", "1/3", 0.5], ["Cl", "6l", 0.383, 0.0401, 0.6942]], "relaxed_in": "r²SCAN+rVV10", "starting_structure": "a calculated one from the Alexandria database"}, "ground_state": {"method": "r²SCAN+rVV10", "program": "dft", "energy_above_hull_meV_per_atom": 29, "band_gap_eV": 2.41, "band_gap_with_spin_orbit_eV": 2.18, "magnetic_order": "none"}, "run_times": {"this_property": ["HSE06 single point with band energies, 2 runs (9 atoms): 10 s (3×3×3 k-mesh, bands at 2 k-points) and 55 s (4×4×4 k-mesh, bands at 3 k-points) on 16 vCPUs.", "HSE06+SOC single point with band energies (9 atoms, 3×3×3 k-mesh, bands at 2 k-points): 2.1 min on 16 vCPUs (AMD EPYC).", "Together these used 51 vCPU-minutes."]}}